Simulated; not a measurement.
{"material": "amorphous Si₀.₇Al₀.₃O₁.₅₉N₀.₁₈ on GaN", "family": "amorphous insulators on GaN and silicon carbide", "design": {"channel": "GaN", "host": "Si", "guest": "Al", "share": 0.3, "nitrogen": 0.1}, "what": "one periodic stack of amorphous Si₀.₇Al₀.₃O₁.₅₉N₀.₁₈ and GaN(0001), with two interfaces", "formula": "Al14Ga120H18N130O79Si32", "method": "Quenched from the melt with the learned potential PET-MAD, and partly relaxed in r²SCAN with the channel's inner planes held. The barriers use this stack's line-up, HSE06 edges for the channel, and dielectric-dependent PBE0 edges for the vibrating glass. The channel is two mirrored halves, whose backs are capped with hydrogen and face each other across a gap.", "check_against_measurements": {"summary": "Barriers for holes were compared with 18 photoemission values from three groups, mostly of simple oxides on GaN. A change of insulator within one group's values was 0.63 eV off, against 1.03 eV for predicting no change, but among the metal oxides alone it was hardly better than predicting no change. Barriers for electrons failed the same check (1.6 eV off, no better than no change), and oxynitrides, the interface's own dipole and the other properties are unchecked.", "properties": {"barrier for holes": {"bar": "missed, with an error in a change of 0.63 eV, where 0.5 was allowed and predicting no change gives 1.03", "least_change_taken_as_resolved": "0.65 eV"}}, "failed": {"barrier for electrons": "an error in a change of 1.63 eV, against a bar of 0.50 and 1.60 for predicting no change"}}, "known_limit": "Against 12 measured cases on GaN and SiC, ten of this method's conduction edges were within about 0.8 eV, as often high as low. MgO's was about 3 eV too low, and that of an oxide of Al and Ti 1.5 eV too high. So a change in the barrier for electrons between insulators was no better than predicting none.", "caveats": ["By our own rule, a cell is partly crystallised if its cations' strongest Bragg peak is over half a perfect crystal's. Glassy ones have 0.15 to 0.4 of it, and some lie between.", "The hybrid's gaps of these glasses can miss those of real films by about 2 eV either way. Silica's is 9.9 eV against a measured 8.9 (Afanas'ev and Stesmans, 2000), and MgO's barriers on GaN are 2.3 eV for holes and 0.1 for electrons, against a measured 1.2 and 2.8 (Supardan and colleagues, 2019)."], "against_photoemission": "This very pair wasn't compared. In the check's SiO₂ on GaN, the barrier for holes is within 0.1 eV of the median of 2 series of measurements (whose values span 1.2 eV). Nitrogen moves the valence edge, and this design may miss by another amount.", "quench_ps": 13.8, "partly_crystallised": false, "strongest_bragg_peak_of_the_cations": 0.352, "barriers_ev": {"electrons": 4.841, "holes": 0.087}, "r2scan_gap_at_one_k_point_ev": 0.022, "largest_force_left_ev_angstrom": 0.086, "structure_from_learned_potential": {"lattice_angstrom": [[9.567, 5.524, 0.0], [-9.567, 5.524, 0.0], [0.0, 0.0, 48.582]], "sites_fractional": [["Ga", 0.9958, 0.4997, 0.578], ["Ga", 0.1711, 0.8278, 0.5774], ["Ga", 0.0046, 0.9981, 0.5743], ["Ga", 0.1655, 0.3326, 0.5763], ["Ga", 0.3374, 0.6617, 0.5768], ["Ga", 0.3369, 0.1694, 0.5756], ["Ga", 0.4978, 0.4989, 0.5758], ["Ga", 0.6712, 0.8362, 0.5758], ["Ga", 0.5034, 0.9968, 0.5768], ["Ga", 0.6625, 0.3355, 0.5748], ["Ga", 0.8401, 0.6682, 0.5782], ["Ga", 0.832, 0.1651, 0.5768], ["N", 0.1673, 0.6602, 0.5642], ["N", 0.3363, 0.9997, 0.566], ["N", 0.1694, 0.1669, 0.5637], ["N", 0.3318, 0.495, 0.5632], ["N", 0.5038, 0.833, 0.5632], ["N", 0.4962, 0.3342, 0.5621], ["N", 0.67, 0.6667, 0.5661], ["N", 0.8387, 0.0033, 0.5633], ["N", 0.6658, 0.167, 0.5645], ["N", 0.832, 0.5012, 0.5638], ["N", 0.0059, 0.8311, 0.5636], ["N", 0.9973, 0.3334, 0.5655], ["Ga", 0.1666, 0.6654, 0.524], ["Ga", 0.3335, 0.9995, 0.524], ["Ga", 0.1674, 0.1672, 0.5233], ["Ga", 0.333, 0.4996, 0.5232], ["Ga", 0.5002, 0.8331, 0.5233], ["Ga", 0.4992, 0.3336, 0.5226], ["Ga", 0.6676, 0.6666, 0.5241], ["Ga", 0.834, 0.0008, 0.5231], ["Ga", 0.6664, 0.1664, 0.5236], ["Ga", 0.8338, 0.5008, 0.5236], ["Ga", 0.0008, 0.8323, 0.5235], ["Ga", 0.9996, 0.3338, 0.5241], ["N", 0.0, 0.5, 0.5109], ["N", 0.1667, 0.8333, 0.5109], ["N", 0.0, 0.0, 0.5109], ["N", 0.1667, 0.3333, 0.5109], ["N", 0.3333, 0.6667, 0.5109], ["N", 0.3333, 0.1667, 0.5109], ["N", 0.5, 0.5, 0.5109], ["N", 0.6667, 0.8333, 0.5109], ["N", 0.5, 0.0, 0.5109], ["N", 0.6667, 0.3333, 0.5109], ["N", 0.8333, 0.6667, 0.5109], ["N", 0.8333, 0.1667, 0.5109], ["Ga", 0.0, 0.5, 0.4706], ["Ga", 0.1667, 0.8333, 0.4706], ["Ga", 0.0, 0.0, 0.4706], ["Ga", 0.1667, 0.3333, 0.4706], ["Ga", 0.3333, 0.6667, 0.4706], ["Ga", 0.3333, 0.1667, 0.4706], ["Ga", 0.5, 0.5, 0.4706], ["Ga", 0.6667, 0.8333, 0.4706], ["Ga", 0.5, 0.0, 0.4706], ["Ga", 0.6667, 0.3333, 0.4706], ["Ga", 0.8333, 0.6667, 0.4706], ["Ga", 0.8333, 0.1667, 0.4706], ["N", 0.1667, 0.6667, 0.4574], ["N", 0.3333, 1.0, 0.4574], ["N", 0.1667, 0.1667, 0.4574], ["N", 0.3333, 0.5, 0.4574], ["N", 0.5, 0.8333, 0.4574], ["N", 0.5, 0.3333, 0.4574], ["N", 0.6667, 0.6667, 0.4574], ["N", 0.8333, 1.0, 0.4574], ["N", 0.6667, 0.1667, 0.4574], ["N", 0.8333, 0.5, 0.4574], ["N", 0.0, 0.8333, 0.4574], ["N", 1.0, 0.3333, 0.4574], ["Ga", 0.1667, 0.6667, 0.4172], ["Ga", 0.3333, 1.0, 0.4172], ["Ga", 0.1667, 0.1667, 0.4172], ["Ga", 0.3333, 0.5, 0.4172], ["Ga", 0.5, 0.8333, 0.4172], ["Ga", 0.5, 0.3333, 0.4172], ["Ga", 0.6667, 0.6667, 0.4172], ["Ga", 0.8333, 1.0, 0.4172], ["Ga", 0.6667, 0.1667, 0.4172], ["Ga", 0.8333, 0.5, 0.4172], ["Ga", 0.0, 0.8333, 0.4172], ["Ga", 1.0, 0.3333, 0.4172], ["N", 0.0, 0.5, 0.404], ["N", 0.1667, 0.8333, 0.404], ["N", 0.0, 0.0, 0.404], ["N", 0.1667, 0.3333, 0.404], ["N", 0.3333, 0.6667, 0.404], ["N", 0.3333, 0.1667, 0.404], ["N", 0.5, 0.5, 0.404], ["N", 0.6667, 0.8333, 0.404], ["N", 0.5, 0.0, 0.404], ["N", 0.6667, 0.3333, 0.404], ["N", 0.8333, 0.6667, 0.404], ["N", 0.8333, 0.1667, 0.404], ["Ga", 0.0, 0.5, 0.3637], ["Ga", 0.1667, 0.8333, 0.3637], ["Ga", 0.0, 0.0, 0.3637], ["Ga", 0.1667, 0.3333, 0.3637], ["Ga", 0.3333, 0.6667, 0.3637], ["Ga", 0.3333, 0.1667, 0.3637], ["Ga", 0.5, 0.5, 0.3637], ["Ga", 0.6667, 0.8333, 0.3637], ["Ga", 0.5, 0.0, 0.3637], ["Ga", 0.6667, 0.3333, 0.3637], ["Ga", 0.8333, 0.6667, 0.3637], ["Ga", 0.8333, 0.1667, 0.3637], ["N", 0.1667, 0.6667, 0.3505], ["N", 0.3333, 1.0, 0.3505], ["N", 0.1667, 0.1667, 0.3505], ["N", 0.3333, 0.5, 0.3505], ["N", 0.5, 0.8333, 0.3505], ["N", 0.5, 0.3333, 0.3505], ["N", 0.6667, 0.6667, 0.3505], ["N", 0.8333, 1.0, 0.3505], ["N", 0.6667, 0.1667, 0.3505], ["N", 0.8333, 0.5, 0.3505], ["N", 0.0, 0.8333, 0.3505], ["N", 1.0, 0.3333, 0.3505], ["H", 0.3333, 1.0, 0.3295], ["H", 0.1667, 0.1667, 0.3295], ["H", 0.3333, 0.5, 0.3295], ["H", 0.5, 0.8333, 0.3295], ["H", 0.6667, 0.6667, 0.3295], ["H", 0.6667, 0.1667, 0.3295], ["H", 0.8333, 0.5, 0.3295], ["H", 0.0, 0.8333, 0.3295], ["H", 1.0, 0.3333, 0.3295], ["Ga", 0.0078, 0.4986, 0.9995], ["Ga", 0.1634, 0.8288, 0.0007], ["Ga", 0.0089, 0.0203, 0.9994], ["Ga", 0.1699, 0.3239, 0.9979], ["Ga", 0.3387, 0.6717, 0.0013], ["Ga", 0.3385, 0.1631, 0.0005], ["Ga", 0.5156, 0.5031, 0.0001], ["Ga", 0.6678, 0.8346, 0.9986], ["Ga", 0.5004, 0.0019, 0.002], ["Ga", 0.6846, 0.3254, 0.9977], ["Ga", 0.8438, 0.6808, 0.0011], ["Ga", 0.8282, 0.1777, 0.9971], ["N", 0.1704, 0.6629, 0.0135], ["N", 0.3294, 0.9948, 0.0137], ["N", 0.1825, 0.1734, 0.0151], ["N", 0.3404, 0.5018, 0.0101], ["N", 0.5016, 0.8345, 0.0133], ["N", 0.5126, 0.3322, 0.0099], ["N", 0.6707, 0.6711, 0.0138], ["N", 0.833, 0.0071, 0.0102], ["N", 0.6633, 0.1603, 0.0163], ["N", 0.8428, 0.5073, 0.0114], ["N", 0.0079, 0.8488, 0.0132], ["N", 0.0078, 0.3331, 0.0117], ["Ga", 0.1668, 0.6658, 0.054], ["Ga", 0.3327, 0.9993, 0.0538], ["Ga", 0.1685, 0.1674, 0.0543], ["Ga", 0.3337, 0.4996, 0.0527], ["Ga", 0.5008, 0.8341, 0.0537], ["Ga", 0.5022, 0.3325, 0.0526], ["Ga", 0.6671, 0.6678, 0.0538], ["Ga", 0.8329, 0.0015, 0.0521], ["Ga", 0.6668, 0.1661, 0.0547], ["Ga", 0.8343, 0.5006, 0.0527], ["Ga", 0.0015, 0.8363, 0.0534], ["Ga", 0.0007, 0.3326, 0.0527], ["N", 0.0, 0.5, 0.0666], ["N", 0.1667, 0.8333, 0.0666], ["N", 0.0, 0.0, 0.0666], ["N", 0.1667, 0.3333, 0.0666], ["N", 0.3333, 0.6667, 0.0666], ["N", 0.3333, 0.1667, 0.0666], ["N", 0.5, 0.5, 0.0666], ["N", 0.6667, 0.8333, 0.0666], ["N", 0.5, 0.0, 0.0666], ["N", 0.6667, 0.3333, 0.0666], ["N", 0.8333, 0.6667, 0.0666], ["N", 0.8333, 0.1667, 0.0666], ["Ga", 0.0, 0.5, 0.1069], ["Ga", 0.1667, 0.8333, 0.1069], ["Ga", 0.0, 0.0, 0.1069], ["Ga", 0.1667, 0.3333, 0.1069], ["Ga", 0.3333, 0.6667, 0.1069], ["Ga", 0.3333, 0.1667, 0.1069], ["Ga", 0.5, 0.5, 0.1069], ["Ga", 0.6667, 0.8333, 0.1069], ["Ga", 0.5, 0.0, 0.1069], ["Ga", 0.6667, 0.3333, 0.1069], ["Ga", 0.8333, 0.6667, 0.1069], ["Ga", 0.8333, 0.1667, 0.1069], ["N", 0.1667, 0.6667, 0.1201], ["N", 0.3333, 1.0, 0.1201], ["N", 0.1667, 0.1667, 0.1201], ["N", 0.3333, 0.5, 0.1201], ["N", 0.5, 0.8333, 0.1201], ["N", 0.5, 0.3333, 0.1201], ["N", 0.6667, 0.6667, 0.1201], ["N", 0.8333, 1.0, 0.1201], ["N", 0.6667, 0.1667, 0.1201], ["N", 0.8333, 0.5, 0.1201], ["N", 0.0, 0.8333, 0.1201], ["N", 1.0, 0.3333, 0.1201], ["Ga", 0.1667, 0.6667, 0.1604], ["Ga", 0.3333, 1.0, 0.1604], ["Ga", 0.1667, 0.1667, 0.1604], ["Ga", 0.3333, 0.5, 0.1604], ["Ga", 0.5, 0.8333, 0.1604], ["Ga", 0.5, 0.3333, 0.1604], ["Ga", 0.6667, 0.6667, 0.1604], ["Ga", 0.8333, 1.0, 0.1604], ["Ga", 0.6667, 0.1667, 0.1604], ["Ga", 0.8333, 0.5, 0.1604], ["Ga", 0.0, 0.8333, 0.1604], ["Ga", 1.0, 0.3333, 0.1604], ["N", 0.0, 0.5, 0.1736], ["N", 0.1667, 0.8333, 0.1736], ["N", 0.0, 0.0, 0.1736], ["N", 0.1667, 0.3333, 0.1736], ["N", 0.3333, 0.6667, 0.1736], ["N", 0.3333, 0.1667, 0.1736], ["N", 0.5, 0.5, 0.1736], ["N", 0.6667, 0.8333, 0.1736], ["N", 0.5, 0.0, 0.1736], ["N", 0.6667, 0.3333, 0.1736], ["N", 0.8333, 0.6667, 0.1736], ["N", 0.8333, 0.1667, 0.1736], ["Ga", 0.0, 0.5, 0.2138], ["Ga", 0.1667, 0.8333, 0.2138], ["Ga", 0.0, 0.0, 0.2138], ["Ga", 0.1667, 0.3333, 0.2138], ["Ga", 0.3333, 0.6667, 0.2138], ["Ga", 0.3333, 0.1667, 0.2138], ["Ga", 0.5, 0.5, 0.2138], ["Ga", 0.6667, 0.8333, 0.2138], ["Ga", 0.5, 0.0, 0.2138], ["Ga", 0.6667, 0.3333, 0.2138], ["Ga", 0.8333, 0.6667, 0.2138], ["Ga", 0.8333, 0.1667, 0.2138], ["N", 0.1667, 0.6667, 0.227], ["N", 0.3333, 1.0, 0.227], ["N", 0.1667, 0.1667, 0.227], ["N", 0.3333, 0.5, 0.227], ["N", 0.5, 0.8333, 0.227], ["N", 0.5, 0.3333, 0.227], ["N", 0.6667, 0.6667, 0.227], ["N", 0.8333, 1.0, 0.227], ["N", 0.6667, 0.1667, 0.227], ["N", 0.8333, 0.5, 0.227], ["N", 0.0, 0.8333, 0.227], ["N", 1.0, 0.3333, 0.227], ["H", 0.3333, 1.0, 0.248], ["H", 0.1667, 0.1667, 0.248], ["H", 0.3333, 0.5, 0.248], ["H", 0.5, 0.8333, 0.248], ["H", 0.6667, 0.6667, 0.248], ["H", 0.6667, 0.1667, 0.248], ["H", 0.8333, 0.5, 0.248], ["H", 0.0, 0.8333, 0.248], ["H", 1.0, 0.3333, 0.248], ["Si", 0.8626, 0.3912, 0.9453], ["Si", 0.1207, 0.1448, 0.6928], ["N", 0.8307, 0.5722, 0.8079], ["O", 0.4754, 0.1187, 0.6796], ["O", 0.4326, 0.5555, 0.7224], ["O", 0.7937, 0.1536, 0.6166], ["Al", 0.0149, 0.6705, 0.6322], ["Si", 0.1352, 0.3377, 0.6485], ["O", 0.8997, 0.5139, 0.7482], ["O", 0.618, 0.8086, 0.9623], ["O", 0.155, 0.4455, 0.7489], ["O", 0.4004, 0.1442, 0.7274], ["O", 0.7111, 0.2694, 0.6548], ["O", 0.1859, 0.7911, 0.6151], ["Si", 0.3557, 0.8748, 0.8493], ["O", 0.0401, 0.8921, 0.8956], ["Si", 0.6726, 0.9944, 0.6283], ["Si", 0.2229, 0.7652, 0.9408], ["O", 0.9069, 0.3849, 0.913], ["O", 0.5131, 0.1789, 0.9224], ["O", 0.9205, 0.8124, 0.723], ["Al", 0.8574, 0.7881, 0.887], ["Si", 0.2262, 0.1531, 0.7733], ["O", 0.8885, 0.0321, 0.8297], ["N", 0.2795, 0.9224, 0.9253], ["O", 0.3692, 0.1421, 0.781], ["O", 0.2718, 0.7381, 0.8299], ["O", 0.8044, 0.4997, 0.9452], ["O", 0.0387, 0.461, 0.954], ["O", 0.5442, 0.3285, 0.8744], ["O", 0.6474, 0.9434, 0.6594], ["O", 0.1574, 0.4302, 0.8985], ["O", 0.6351, 0.6935, 0.7582], ["N", 0.1048, 0.182, 0.6589], ["Al", 0.198, 0.2028, 0.9463], ["O", 0.4168, 0.2933, 0.8272], ["Al", 0.8748, 0.8593, 0.6307], ["O", 0.7283, 0.889, 0.6136], ["O", 0.627, 0.8929, 0.7864], ["O", 0.2011, 0.2909, 0.7075], ["Si", 0.4954, 0.3414, 0.6279], ["O", 0.6331, 0.3442, 0.7588], ["Si", 0.5016, 0.7651, 0.9393], ["O", 0.0159, 0.3737, 0.6526], ["Si", 0.7444, 0.4137, 0.7354], ["O", 0.5546, 0.8727, 0.9138], ["O", 0.0533, 0.7028, 0.6661], ["O", 0.5256, 0.3522, 0.6597], ["Si", 0.5525, 0.7081, 0.732], ["O", 0.1234, 0.7536, 0.9658], ["O", 0.241, 0.8581, 0.8722], ["O", 0.1585, 0.209, 0.9125], ["O", 0.0267, 0.994, 0.6128], ["N", 0.8287, 0.8416, 0.6656], ["Si", 0.1857, 0.7353, 0.6871], ["O", 0.7282, 0.7436, 0.8099], ["O", 0.1723, 0.1129, 0.807], ["Al", 0.3447, 0.1247, 0.8175], ["Al", 0.4994, 0.1707, 0.7566], ["Al", 0.2011, 0.4193, 0.7839], ["O", 0.8537, 0.7184, 0.8553], ["O", 0.7368, 0.0913, 0.8772], ["Al", 0.3407, 0.7945, 0.6313], ["O", 0.3056, 0.38, 0.959], ["O", 0.3636, 0.8419, 0.7814], ["Si", 0.4737, 0.3928, 0.853], ["Si", 0.3388, 0.0537, 0.7007], ["O", 0.4508, 0.6085, 0.9268], ["Si", 0.8569, 0.8753, 0.7014], ["Al", 0.2796, 0.4093, 0.7331], ["Si", 0.6598, 0.807, 0.6716], ["O", 0.8446, 0.7367, 0.9656], ["O", 0.3324, 0.3805, 0.8691], ["Al", 0.0541, 0.1632, 0.8232], ["O", 0.4943, 0.8755, 0.8628], ["Si", 0.4436, 0.4709, 0.9395], ["O", 0.6209, 0.3483, 0.6104], ["Al", 0.8687, 0.0648, 0.8631], ["Si", 0.3998, 0.0628, 0.9437], ["Si", 0.628, 0.9291, 0.8838], ["Si", 0.2041, 0.9407, 0.895], ["Si", 0.0758, 0.4804, 0.9185], ["O", 0.4731, 0.4768, 0.6163], ["N", 0.6748, 0.8009, 0.7058], ["O", 0.1494, 0.2968, 0.6138], ["O", 0.2913, 0.4642, 0.6543], ["Si", 0.756, 0.6396, 0.8294], ["N", 0.1037, 0.6206, 0.7813], ["O", 0.5978, 0.5408, 0.8429], ["O", 0.3055, 0.1108, 0.889], ["N", 0.7056, 0.3771, 0.7035], ["Si", 0.515, 0.9058, 0.7668], ["O", 0.4801, 0.0219, 0.9653], ["Al", 0.8615, 0.3329, 0.6375], ["O", 0.9889, 0.7729, 0.7707], ["O", 0.2137, 0.071, 0.6867], ["Si", 0.2647, 0.6956, 0.7977], ["O", 0.2647, 0.8862, 0.7021], ["O", 0.8629, 0.9194, 0.7679], ["O", 0.5869, 0.5249, 0.9584], ["O", 0.1347, 0.6206, 0.7109], ["O", 0.0602, 0.2031, 0.8635], ["O", 0.3044, 0.7477, 0.6647], ["O", 0.5692, 0.0638, 0.7585], ["O", 0.4365, 0.3607, 0.9177], ["Si", 0.7141, 0.8128, 0.7824], ["O", 0.3102, 0.1331, 0.9596], ["O", 0.7627, 0.8889, 0.8806], ["Si", 0.981, 0.8935, 0.7534], ["O", 0.3412, 0.2006, 0.6161], ["Si", 0.4521, 0.2428, 0.9], ["N", 0.1265, 0.0448, 0.7495], ["O", 0.489, 0.8087, 0.7393], ["O", 0.3519, 0.7403, 0.9541], ["O", 0.7576, 0.6706, 0.9136], ["O", 0.516, 0.9599, 0.6159], ["Si", 0.6088, 0.2795, 0.6778], ["Al", 0.0869, 0.5579, 0.7445], ["Al", 0.1635, 0.1473, 0.628], ["O", 0.9463, 0.4964, 0.6158], ["O", 0.5477, 0.6715, 0.6546], ["O", 0.2783, 0.3209, 0.7661], ["O", 0.8868, 0.7132, 0.6163], ["O", 0.96, 0.0439, 0.703], ["N", 0.3724, 0.6649, 0.6139], ["N", 0.7763, 0.2726, 0.9693], ["Si", 0.7574, 0.6173, 0.9438], ["O", 0.0591, 0.151, 0.9692], ["O", 0.3213, 0.5874, 0.7935], ["Si", 0.9548, 0.6274, 0.7849], ["Si", 0.4164, 0.5757, 0.6357], ["Si", 0.1827, 0.3051, 0.8858], ["O", 0.0828, 0.3077, 0.8061], ["O", 0.392, 0.0144, 0.8322], ["O", 0.1508, 0.6487, 0.9164]]}, "structure_after_r2scan": {"lattice_angstrom": [[9.567, 5.524, 0.0], [-9.567, 5.524, 0.0], [0.0, 0.0, 48.582]], "sites_fractional": [["Ga", 0.9928, 0.4992, 0.5788], ["Ga", 0.1675, 0.827, 0.5782], ["Ga", 0.0014, 0.9969, 0.5752], ["Ga", 0.1627, 0.3319, 0.5771], ["Ga", 0.3339, 0.6607, 0.5776], ["Ga", 0.3339, 0.1686, 0.5765], ["Ga", 0.4952, 0.4983, 0.5764], ["Ga", 0.668, 0.8359, 0.5765], ["Ga", 0.5001, 0.9961, 0.5776], ["Ga", 0.6596, 0.335, 0.5758], ["Ga", 0.8365, 0.6673, 0.5789], ["Ga", 0.8293, 0.1648, 0.5778], ["N", 0.1643, 0.6599, 0.5646], ["N", 0.3334, 0.999, 0.5664], ["N", 0.1665, 0.166, 0.5641], ["N", 0.3294, 0.4944, 0.5636], ["N", 0.5009, 0.8324, 0.5636], ["N", 0.4933, 0.3335, 0.5625], ["N", 0.6671, 0.6664, 0.5664], ["N", 0.836, 0.0029, 0.5639], ["N", 0.6633, 0.1665, 0.565], ["N", 0.8293, 0.5006, 0.5643], ["N", 0.0028, 0.8303, 0.5641], ["N", 0.9945, 0.3328, 0.5659], ["Ga", 0.1662, 0.6653, 0.5244], ["Ga", 0.3332, 0.9995, 0.5244], ["Ga", 0.167, 0.167, 0.5237], ["Ga", 0.3327, 0.4995, 0.5236], ["Ga", 0.4999, 0.833, 0.5237], ["Ga", 0.4989, 0.3335, 0.5229], ["Ga", 0.6673, 0.6666, 0.5244], ["Ga", 0.8338, 0.0009, 0.5236], ["Ga", 0.6661, 0.1664, 0.5241], ["Ga", 0.8335, 0.5008, 0.524], ["Ga", 0.0005, 0.8323, 0.5238], ["Ga", 0.9991, 0.3338, 0.5244], ["N", 0.0, 0.5, 0.5109], ["N", 0.1667, 0.8333, 0.5109], ["N", 0.0, 0.0, 0.5109], ["N", 0.1667, 0.3333, 0.5109], ["N", 0.3333, 0.6667, 0.5109], ["N", 0.3333, 0.1667, 0.5109], ["N", 0.5, 0.5, 0.5109], ["N", 0.6667, 0.8333, 0.5109], ["N", 0.5, 0.0, 0.5109], ["N", 0.6667, 0.3333, 0.5109], ["N", 0.8333, 0.6667, 0.5109], ["N", 0.8333, 0.1667, 0.5109], ["Ga", 0.0, 0.5, 0.4706], ["Ga", 0.1667, 0.8333, 0.4706], ["Ga", 0.0, 0.0, 0.4706], ["Ga", 0.1667, 0.3333, 0.4706], ["Ga", 0.3333, 0.6667, 0.4706], ["Ga", 0.3333, 0.1667, 0.4706], ["Ga", 0.5, 0.5, 0.4706], ["Ga", 0.6667, 0.8333, 0.4706], ["Ga", 0.5, 0.0, 0.4706], ["Ga", 0.6667, 0.3333, 0.4706], ["Ga", 0.8333, 0.6667, 0.4706], ["Ga", 0.8333, 0.1667, 0.4706], ["N", 0.1667, 0.6667, 0.4574], ["N", 0.3333, 1.0, 0.4574], ["N", 0.1667, 0.1667, 0.4574], ["N", 0.3333, 0.5, 0.4574], ["N", 0.5, 0.8333, 0.4574], ["N", 0.5, 0.3333, 0.4574], ["N", 0.6667, 0.6667, 0.4574], ["N", 0.8333, 1.0, 0.4574], ["N", 0.6667, 0.1667, 0.4574], ["N", 0.8333, 0.5, 0.4574], ["N", 0.0, 0.8333, 0.4574], ["N", 1.0, 0.3333, 0.4574], ["Ga", 0.1667, 0.6667, 0.4172], ["Ga", 0.3333, 1.0, 0.4172], ["Ga", 0.1667, 0.1667, 0.4172], ["Ga", 0.3333, 0.5, 0.4172], ["Ga", 0.5, 0.8333, 0.4172], ["Ga", 0.5, 0.3333, 0.4172], ["Ga", 0.6667, 0.6667, 0.4172], ["Ga", 0.8333, 1.0, 0.4172], ["Ga", 0.6667, 0.1667, 0.4172], ["Ga", 0.8333, 0.5, 0.4172], ["Ga", 0.0, 0.8333, 0.4172], ["Ga", 1.0, 0.3333, 0.4172], ["N", 0.0, 0.5, 0.404], ["N", 0.1667, 0.8333, 0.404], ["N", 0.0, 0.0, 0.404], ["N", 0.1667, 0.3333, 0.404], ["N", 0.3333, 0.6667, 0.404], ["N", 0.3333, 0.1667, 0.404], ["N", 0.5, 0.5, 0.404], ["N", 0.6667, 0.8333, 0.404], ["N", 0.5, 0.0, 0.404], ["N", 0.6667, 0.3333, 0.404], ["N", 0.8333, 0.6667, 0.404], ["N", 0.8333, 0.1667, 0.404], ["Ga", 0.0, 0.5, 0.3637], ["Ga", 0.1667, 0.8333, 0.3637], ["Ga", 0.0, 0.0, 0.3637], ["Ga", 0.1667, 0.3333, 0.3637], ["Ga", 0.3333, 0.6667, 0.3637], ["Ga", 0.3333, 0.1667, 0.3637], ["Ga", 0.5, 0.5, 0.3637], ["Ga", 0.6667, 0.8333, 0.3637], ["Ga", 0.5, 0.0, 0.3637], ["Ga", 0.6667, 0.3333, 0.3637], ["Ga", 0.8333, 0.6667, 0.3637], ["Ga", 0.8333, 0.1667, 0.3637], ["N", 0.1667, 0.6667, 0.3505], ["N", 0.3333, 1.0, 0.3505], ["N", 0.1667, 0.1667, 0.3505], ["N", 0.3333, 0.5, 0.3505], ["N", 0.5, 0.8333, 0.3505], ["N", 0.5, 0.3333, 0.3505], ["N", 0.6667, 0.6667, 0.3505], ["N", 0.8333, 1.0, 0.3505], ["N", 0.6667, 0.1667, 0.3505], ["N", 0.8333, 0.5, 0.3505], ["N", 0.0, 0.8333, 0.3505], ["N", 1.0, 0.3333, 0.3505], ["H", 0.3333, 1.0, 0.3295], ["H", 0.1667, 0.1667, 0.3295], ["H", 0.3333, 0.5, 0.3295], ["H", 0.5, 0.8333, 0.3295], ["H", 0.6667, 0.6667, 0.3295], ["H", 0.6667, 0.1667, 0.3295], ["H", 0.8333, 0.5, 0.3295], ["H", 0.0, 0.8333, 0.3295], ["H", 1.0, 0.3333, 0.3295], ["Ga", 0.0071, 0.5005, 0.9975], ["Ga", 0.1595, 0.8274, 0.0015], ["Ga", 0.0005, 0.0114, 0.9989], ["Ga", 0.1777, 0.3358, 0.9991], ["Ga", 0.3377, 0.6761, 0.0009], ["Ga", 0.3321, 0.1618, 0.0003], ["Ga", 0.5141, 0.5037, 0.0008], ["Ga", 0.6629, 0.8322, 0.9991], ["Ga", 0.4975, 0.0032, 0.0021], ["Ga", 0.6794, 0.3224, 0.9984], ["Ga", 0.8394, 0.6761, 0.0013], ["Ga", 0.8249, 0.1751, 0.9971], ["N", 0.1684, 0.6621, 0.0139], ["N", 0.3255, 0.995, 0.0141], ["N", 0.1752, 0.1736, 0.0141], ["N", 0.3435, 0.5082, 0.0112], ["N", 0.4995, 0.837, 0.0138], ["N", 0.5077, 0.3306, 0.0105], ["N", 0.6688, 0.6705, 0.0144], ["N", 0.8278, 0.0042, 0.0108], ["N", 0.6609, 0.1589, 0.0169], ["N", 0.8406, 0.5045, 0.0114], ["N", 0.0025, 0.8441, 0.0136], ["N", 0.0074, 0.3339, 0.0109], ["Ga", 0.1664, 0.6651, 0.0538], ["Ga", 0.3323, 0.9995, 0.0538], ["Ga", 0.1677, 0.1673, 0.0536], ["Ga", 0.3344, 0.5011, 0.053], ["Ga", 0.5004, 0.8344, 0.0537], ["Ga", 0.5016, 0.332, 0.0525], ["Ga", 0.667, 0.6678, 0.0539], ["Ga", 0.8319, 0.0012, 0.052], ["Ga", 0.6664, 0.1657, 0.0549], ["Ga", 0.8346, 0.5003, 0.0525], ["Ga", 0.0005, 0.8358, 0.0535], ["Ga", 0.0006, 0.333, 0.0522], ["N", 0.0, 0.5, 0.0666], ["N", 0.1667, 0.8333, 0.0666], ["N", 0.0, 0.0, 0.0666], ["N", 0.1667, 0.3333, 0.0666], ["N", 0.3333, 0.6667, 0.0666], ["N", 0.3333, 0.1667, 0.0666], ["N", 0.5, 0.5, 0.0666], ["N", 0.6667, 0.8333, 0.0666], ["N", 0.5, 0.0, 0.0666], ["N", 0.6667, 0.3333, 0.0666], ["N", 0.8333, 0.6667, 0.0666], ["N", 0.8333, 0.1667, 0.0666], ["Ga", 0.0, 0.5, 0.1069], ["Ga", 0.1667, 0.8333, 0.1069], ["Ga", 0.0, 0.0, 0.1069], ["Ga", 0.1667, 0.3333, 0.1069], ["Ga", 0.3333, 0.6667, 0.1069], ["Ga", 0.3333, 0.1667, 0.1069], ["Ga", 0.5, 0.5, 0.1069], ["Ga", 0.6667, 0.8333, 0.1069], ["Ga", 0.5, 0.0, 0.1069], ["Ga", 0.6667, 0.3333, 0.1069], ["Ga", 0.8333, 0.6667, 0.1069], ["Ga", 0.8333, 0.1667, 0.1069], ["N", 0.1667, 0.6667, 0.1201], ["N", 0.3333, 1.0, 0.1201], ["N", 0.1667, 0.1667, 0.1201], ["N", 0.3333, 0.5, 0.1201], ["N", 0.5, 0.8333, 0.1201], ["N", 0.5, 0.3333, 0.1201], ["N", 0.6667, 0.6667, 0.1201], ["N", 0.8333, 1.0, 0.1201], ["N", 0.6667, 0.1667, 0.1201], ["N", 0.8333, 0.5, 0.1201], ["N", 0.0, 0.8333, 0.1201], ["N", 1.0, 0.3333, 0.1201], ["Ga", 0.1667, 0.6667, 0.1604], ["Ga", 0.3333, 1.0, 0.1604], ["Ga", 0.1667, 0.1667, 0.1604], ["Ga", 0.3333, 0.5, 0.1604], ["Ga", 0.5, 0.8333, 0.1604], ["Ga", 0.5, 0.3333, 0.1604], ["Ga", 0.6667, 0.6667, 0.1604], ["Ga", 0.8333, 1.0, 0.1604], ["Ga", 0.6667, 0.1667, 0.1604], ["Ga", 0.8333, 0.5, 0.1604], ["Ga", 0.0, 0.8333, 0.1604], ["Ga", 1.0, 0.3333, 0.1604], ["N", 0.0, 0.5, 0.1736], ["N", 0.1667, 0.8333, 0.1736], ["N", 0.0, 0.0, 0.1736], ["N", 0.1667, 0.3333, 0.1736], ["N", 0.3333, 0.6667, 0.1736], ["N", 0.3333, 0.1667, 0.1736], ["N", 0.5, 0.5, 0.1736], ["N", 0.6667, 0.8333, 0.1736], ["N", 0.5, 0.0, 0.1736], ["N", 0.6667, 0.3333, 0.1736], ["N", 0.8333, 0.6667, 0.1736], ["N", 0.8333, 0.1667, 0.1736], ["Ga", 0.0, 0.5, 0.2138], ["Ga", 0.1667, 0.8333, 0.2138], ["Ga", 0.0, 0.0, 0.2138], ["Ga", 0.1667, 0.3333, 0.2138], ["Ga", 0.3333, 0.6667, 0.2138], ["Ga", 0.3333, 0.1667, 0.2138], ["Ga", 0.5, 0.5, 0.2138], ["Ga", 0.6667, 0.8333, 0.2138], ["Ga", 0.5, 0.0, 0.2138], ["Ga", 0.6667, 0.3333, 0.2138], ["Ga", 0.8333, 0.6667, 0.2138], ["Ga", 0.8333, 0.1667, 0.2138], ["N", 0.1667, 0.6667, 0.227], ["N", 0.3333, 1.0, 0.227], ["N", 0.1667, 0.1667, 0.227], ["N", 0.3333, 0.5, 0.227], ["N", 0.5, 0.8333, 0.227], ["N", 0.5, 0.3333, 0.227], ["N", 0.6667, 0.6667, 0.227], ["N", 0.8333, 1.0, 0.227], ["N", 0.6667, 0.1667, 0.227], ["N", 0.8333, 0.5, 0.227], ["N", 0.0, 0.8333, 0.227], ["N", 1.0, 0.3333, 0.227], ["H", 0.3333, 1.0, 0.248], ["H", 0.1667, 0.1667, 0.248], ["H", 0.3333, 0.5, 0.248], ["H", 0.5, 0.8333, 0.248], ["H", 0.6667, 0.6667, 0.248], ["H", 0.6667, 0.1667, 0.248], ["H", 0.8333, 0.5, 0.248], ["H", 0.0, 0.8333, 0.248], ["H", 1.0, 0.3333, 0.248], ["Si", 0.8376, 0.3803, 0.9457], ["Si", 0.1071, 0.1397, 0.6934], ["N", 0.8096, 0.5624, 0.8082], ["O", 0.4681, 0.1219, 0.6808], ["O", 0.4166, 0.5493, 0.7236], ["O", 0.7866, 0.1529, 0.6178], ["Al", 0.0078, 0.67, 0.6331], ["Si", 0.1257, 0.334, 0.6492], ["O", 0.8829, 0.5146, 0.7502], ["O", 0.5933, 0.7894, 0.9639], ["O", 0.1384, 0.4423, 0.7496], ["O", 0.3875, 0.1441, 0.7286], ["O", 0.7052, 0.2719, 0.6564], ["O", 0.1785, 0.7902, 0.616], ["Si", 0.3329, 0.8638, 0.8504], ["O", 0.0175, 0.8792, 0.8972], ["Si", 0.6647, 0.9925, 0.629], ["Si", 0.205, 0.7598, 0.942], ["O", 0.8861, 0.381, 0.9137], ["O", 0.4977, 0.1728, 0.9226], ["O", 0.901, 0.8036, 0.7244], ["Al", 0.8337, 0.7779, 0.8874], ["Si", 0.2075, 0.146, 0.7735], ["O", 0.8663, 0.0201, 0.8315], ["N", 0.2599, 0.9165, 0.9271], ["O", 0.3527, 0.1403, 0.7822], ["O", 0.2486, 0.7251, 0.8318], ["O", 0.7686, 0.4799, 0.9467], ["O", 0.0153, 0.4583, 0.9551], ["O", 0.5243, 0.3304, 0.8768], ["O", 0.6384, 0.9418, 0.6601], ["O", 0.1378, 0.4234, 0.9011], ["O", 0.6197, 0.6879, 0.7589], ["N", 0.093, 0.1776, 0.6596], ["Al", 0.1727, 0.18, 0.9461], ["O", 0.3791, 0.272, 0.8315], ["Al", 0.8666, 0.8569, 0.6319], ["O", 0.7208, 0.8876, 0.6144], ["O", 0.6081, 0.8838, 0.7879], ["O", 0.1827, 0.2856, 0.7084], ["Si", 0.4892, 0.3412, 0.6286], ["O", 0.621, 0.3364, 0.7604], ["Si", 0.4808, 0.7533, 0.9403], ["O", 0.0082, 0.3725, 0.6538], ["Si", 0.7284, 0.4113, 0.7366], ["O", 0.5351, 0.8606, 0.9151], ["O", 0.0449, 0.7056, 0.667], ["O", 0.5183, 0.3543, 0.6604], ["Si", 0.5375, 0.7025, 0.7325], ["O", 0.1054, 0.7426, 0.9675], ["O", 0.2223, 0.8474, 0.8744], ["O", 0.1353, 0.2014, 0.9132], ["O", 0.0201, 0.991, 0.6138], ["N", 0.8162, 0.8361, 0.6666], ["Si", 0.1764, 0.737, 0.6882], ["O", 0.7103, 0.737, 0.8109], ["O", 0.1479, 0.1002, 0.8069], ["Al", 0.3174, 0.1115, 0.8181], ["Al", 0.4829, 0.1647, 0.7578], ["Al", 0.177, 0.409, 0.7843], ["O", 0.8258, 0.7004, 0.8567], ["O", 0.7169, 0.0828, 0.8797], ["Al", 0.3317, 0.7921, 0.6324], ["O", 0.2716, 0.3599, 0.9616], ["O", 0.346, 0.8301, 0.7838], ["Si", 0.4495, 0.3861, 0.8543], ["Si", 0.3304, 0.0553, 0.7014], ["O", 0.4183, 0.592, 0.9293], ["Si", 0.8424, 0.869, 0.7022], ["Al", 0.2621, 0.4045, 0.7337], ["Si", 0.6486, 0.8038, 0.6724], ["O", 0.8236, 0.7212, 0.9662], ["O", 0.3143, 0.3805, 0.8719], ["Al", 0.0277, 0.149, 0.8223], ["O", 0.4729, 0.8682, 0.8643], ["Si", 0.412, 0.4551, 0.9418], ["O", 0.6152, 0.3485, 0.6112], ["Al", 0.8492, 0.0604, 0.8643], ["Si", 0.3876, 0.0575, 0.9441], ["Si", 0.6079, 0.919, 0.8847], ["Si", 0.1823, 0.9306, 0.8961], ["Si", 0.0542, 0.4761, 0.9192], ["O", 0.4663, 0.4761, 0.6169], ["N", 0.6602, 0.7964, 0.7066], ["O", 0.1414, 0.2936, 0.6145], ["O", 0.2826, 0.4592, 0.6552], ["Si", 0.7343, 0.6283, 0.8295], ["N", 0.0835, 0.6118, 0.7829], ["O", 0.5726, 0.5279, 0.842], ["O", 0.2832, 0.1017, 0.8909], ["N", 0.6946, 0.3827, 0.7046], ["Si", 0.495, 0.8952, 0.7683], ["O", 0.4688, 0.0172, 0.9657], ["Al", 0.8539, 0.3319, 0.6386], ["O", 0.9717, 0.7692, 0.7728], ["O", 0.2041, 0.07, 0.6875], ["Si", 0.2429, 0.6834, 0.7994], ["O", 0.2592, 0.8878, 0.7031], ["O", 0.8476, 0.9152, 0.7694], ["O", 0.5594, 0.5149, 0.96], ["O", 0.1217, 0.6239, 0.7125], ["O", 0.0375, 0.1998, 0.8646], ["O", 0.2942, 0.7458, 0.6658], ["O", 0.5465, 0.0534, 0.7607], ["O", 0.4068, 0.3422, 0.9212], ["Si", 0.6976, 0.8064, 0.7831], ["O", 0.3018, 0.13, 0.9607], ["O", 0.7415, 0.8796, 0.8818], ["Si", 0.9637, 0.8869, 0.7544], ["O", 0.3351, 0.1998, 0.617], ["Si", 0.4301, 0.2349, 0.9011], ["N", 0.1105, 0.0355, 0.7499], ["O", 0.471, 0.7994, 0.7409], ["O", 0.3344, 0.7352, 0.9561], ["O", 0.7316, 0.6604, 0.9145], ["O", 0.5081, 0.9579, 0.6167], ["Si", 0.6012, 0.2827, 0.6788], ["Al", 0.0732, 0.5578, 0.7456], ["Al", 0.156, 0.1447, 0.6289], ["O", 0.9408, 0.4955, 0.6167], ["O", 0.5351, 0.6684, 0.6556], ["O", 0.2567, 0.3132, 0.7667], ["O", 0.8795, 0.7114, 0.6171], ["O", 0.9471, 0.0373, 0.7038], ["N", 0.3607, 0.6612, 0.615], ["N", 0.7615, 0.2614, 0.97], ["Si", 0.731, 0.6044, 0.9443], ["O", 0.0262, 0.0943, 0.9659], ["O", 0.2969, 0.5729, 0.7962], ["Si", 0.933, 0.6174, 0.7847], ["Si", 0.406, 0.5718, 0.6363], ["Si", 0.16, 0.2988, 0.8866], ["O", 0.0565, 0.2945, 0.806], ["O", 0.3636, 0.0024, 0.8337], ["O", 0.1315, 0.6438, 0.9179]]}, "definitions": "The barrier for holes is the channel's valence edge less the insulator's, and that for electrons is the insulator's conduction edge less the channel's. By our own rule, the glass's valence edge passes over one filled level for every 20 anions, which in oxides usually puts it 0.2 to 0.7 eV under the highest, and with nitrogen can put it further. Its conduction edge passes over up to as many empty levels that are spread over fewer than ten atoms.", "run_times": ["r²SCAN and HSE06 on the channel's crystal (4 atoms): 11 s on 16 vCPUs (Intel Xeon).", "melt, quench and vibrations of the glass with PET-MAD, 6 runs (119 atoms): 1,341 to 2,160 s each on 4 vCPUs (AMD EPYC, Intel Xeon).", "r²SCAN relaxation of the glass in the DFT code, 6 runs (119 atoms): 107 to 405 s each on 16 vCPUs (AMD EPYC, Intel Xeon).", "levels of the glass in the DFT code, once with HSE06 and twice with dielectric-dependent PBE0, 6 runs (119 atoms): 224 to 442 s each on 16 vCPUs (AMD EPYC, Intel Xeon).", "melt and quench of the insulator on the channel with PET-MAD, 10 runs (303 atoms): 1,388 to 3,026 s each on 16 vCPUs (AMD EPYC).", "r²SCAN relaxation of the stack in the DFT code, 10 runs (393 atoms): 323 to 1,605 s each on 16 vCPUs (Intel Xeon)."]}